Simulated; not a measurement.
{"formula": "Sr2RhCu6Zn", "space_group": "C2/m", "property": "optical response and colour of a metal", "method": {"name": "r²SCAN", "program": "dft", "known_error": "In our tests on 21 metals, its reflectance near 633 nm missed the measured one by 4 percentage points in the median, but by 19 to 28 in copper, TiN and AuAl₂, and in an earlier test by 38 in VN."}, "notes": ["The spectrum is that of independent particles, without local fields or spin–orbit coupling. The free electrons' damping isn't calculated, but taken as 0.1 eV. The transitions between bands are smeared by 0.1 eV, and their lifetimes, which would smooth peaks and dips, are left out.", "A reflectance is a flat surface's at normal incidence, and the colour is that of its mirror reflection in daylight. They and ε are means over polarisations. The film is free-standing and has that mean ε, and the sunlight is AM1.5G. The sphere is far smaller than the wavelength, and a value for a range is a mean over photon energy.", "r²SCAN puts the filled d bands of Cu too high, so any transitions from them begin too low, in a true metal by some tenths of an eV.", "The lowest plasmon is taken as the first energy at which ε₁ rises through zero with an ε₂ under 2, or under 5 if that zero is sharp. The strongest peak of energy loss can lie far higher. Over 8 eV ε₁ often grazes zero, so the plasmon can be many eV wide, and another zero could have counted. Its energy hasn't been tested against measurement."], "values": {"unscreened_plasma_energy_of_free_electrons_eV": 3.37, "least_unscreened_plasma_energy_over_polarisations_eV": 2.5, "polarisation_of_plasmon_and_onset": "in the direction in which the crystal conducts best", "lowest_plasmon_eV": 9.42, "interband_onset_eV": null, "reflectance_percent": {"450 nm": 58, "550 nm": 56, "633 nm": 59, "650 nm": 59}, "permittivity_at_633_nm": {"ε1": -5.5, "ε2": 18}, "interband_ε2": {"0.5 eV": 63, "0.75 eV": 44, "1 eV": 28, "1.25 eV": 28, "1.5 eV": 25, "2 eV": 17, "3 eV": 9.1, "5 eV": 4.2}, "plasmonic_quality_−ε1/ε2_at_633_nm": 0.31, "colour_CIELAB": {"L*": 80, "a*": 2, "b*": 0, "C*": 2}, "sunlight_absorbed_by_an_opaque_piece_percent": 39, "daylight_through_a_10_nm_film_percent": 28, "width_of_hyperbolic_range_eV": 0.0, "absorption_of_a_small_sphere_in_water_um2_per_um3": {"400 to 700 nm": 20, "700 to 1350 nm": 5.5}, "mean_interband_ε2_from_800_to_2500_nm": 35}, "structure": {"cell": {"a": 12.171, "b": 4.955, "c": 8.504, "beta": 133.69}, "sites": [["Sr", "4i", 0.2686, 0, 0.8221], ["Rh", "2a", 0, 0, 0], ["Cu", "4i", 0.2509, 0, 0.4107], ["Cu", "8j", 0.0309, 0.2477, 0.286], ["Zn", "2d", 0, 0.5, 0.5]], "relaxed_in": "r²SCAN", "starting_structure": "a calculated one from the Alexandria database"}, "ground_state": {"method": "r²SCAN", "program": "dft", "energy_above_hull_meV_per_atom": 68, "magnetic_order": "none"}, "notes_on_the_results": {"notes": ["The free electrons' plasma energy is 3.37 eV (3.8 along b, 3.7 at 5° from c and 2.5 nearly perpendicular to the bc plane). The plasmon is given for light polarised in the direction in which the crystal conducts best. With the transitions between bands, the lowest plasmon lies at 9.42 eV, where that polarisation's ε₁ rises through zero and ε₂, with the free electrons' part, is 1.5.", "For light polarised in the direction in which the crystal conducts best, the ε₂ of the transitions between bands is already over 1 at 0.3 eV, the lowest energy that is looked at, so no onset is given. A clear window, in which it stays under 1 just above the plasmon, is looked for only where the plasmon lies under 5 eV.", "At 633 nm, by axis, ε is −11 + 17i at 20° from c, −4.9 + 19i along b and −0.31 + 19i at 24° from a. Depending on the polarisation, the reflectance runs from 53 to 67%, a contrast of 14 points.", "The absorption of a small sphere of it in water has no strong, clear peak between 0.5 and 5 eV, but rises to 94 μm² per μm³ by 5 eV. The sphere's plasmon needs ε₁ near −3.5 and a small ε₂.", "From 7.40 eV to 8 eV, the highest that is looked at, ε₁ is negative for one polarisation and positive for another, and that is the widest of several such stretches. But to count as hyperbolic it has to be larger in size than ε₂ in both, and no such range is 0.05 eV wide. Within that stretch it comes nearest at 7.76 eV, where ε is −0.37 + 2.0i along b and 0.17 + 2.3i at 60° from c."]}, "run_times": {"this_property": ["r²SCAN single point with independent-particle optics (10 atoms, 320 k-points, 80-point k-mesh for the optics, 153 bands, k·p interpolation between the k-points): 3.2 min on 4 vCPUs (Intel Xeon)."]}}